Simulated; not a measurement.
{"formula": "ZnV2O6", "space_group": "C2/m", "property": "point defect", "of": {"defect": "V on Zn's site"}, "method": {"name": "r²SCAN supercell at one k-point, searched from several starting structures in PBEsol, corrected for its size, and set against HSE06's band edges, with the energies of the states that are stable or nearly so from a larger supercell of 144 atoms", "program": "VASP 6.6.1, with our DFT code for the band edges and the permittivity, and pydefect 0.10.1 for the correction", "known_error": "This sort of defect wasn't checked systematically, but donors' levels deeper than 0.1 eV were 0.4 eV from measured ones on average, and anion vacancies' 0.6 eV; formation energies were 0.5 eV off for Schottky and Frenkel pairs, nearly all in halides, and a like calculation of neutral oxygen vacancies was 0.8 eV off; those tests had no larger supercell."}, "notes": ["Charges from +3 to −1 were calculated, in a supercell of 72 atoms whose images lie 9.6 Å apart. There, at one mean-value k-point, away from Γ, VASP relaxed 28 defect structures with PBEsol, and then, with r²SCAN, the best at each charge that the defect held. A relaxation stops, often at its first step in the second functional, once it is predicted to gain under 4 meV more in the first or 8 meV in the second, and that gain is counted. One that runs out of steps may have up to 50 meV left. The size correction (after Kumagai and Oba) uses a static permittivity of 10 to 27 by axis.", "Where V has a partly filled d or f shell, its levels are less sure, since r²SCAN misplaces such a shell.", "Only the nearest neighbours are listed, so longer bonds may be left out. In such a compound of V, HSE06's gap may be too wide as well as too narrow, and the levels' depths err with it. The edges' error also passes into the formation energies of charged states, and of those with a shallow or localised carrier.", "The remaining notes are on the crystal's structure and ground state.", "A measured crystal that otherwise matches it is reported with a distortion to a lower symmetry, which the calculated one lacks.", "In our tests on thirteen oxides of pentavalent V, the gap in r²SCAN was from 13% narrower than the measured one to 30% wider, and more often wider."], "caution": "Some of these results are doubtful; see the notes after them.", "structure": {"cell": {"a": 9.265, "b": 3.478, "c": 6.632, "beta": 110.34}, "sites": [["Zn", "2a", 0, 0, 0], ["V", "4i", 0.1958, 0, 0.6607], ["O", "4i", 0.0379, 0, 0.7276], ["O", "4i", 0.3059, 0, 0.4325], ["O", "4i", 0.3458, 0, 0.8888]], "relaxed_in": "r²SCAN", "starting_structure": "a calculated one from the Materials Project"}, "values": {"host_band_gap_eV": 3.81, "stable_charges": [3, 2, 1, 0], "transition_levels": [{"charges": "+3/+2", "above_valence_band_eV": 1.7, "below_conduction_band_eV": 2.12}, {"charges": "+2/+1", "above_valence_band_eV": 1.97, "below_conduction_band_eV": 1.84}, {"charges": "+1/0", "above_valence_band_eV": 2.83, "below_conduction_band_eV": 0.99}], "formation_energy_with_fermi_level_at_valence_band_top_eV": {"+3": -5.68, "+2": -3.98, "+1": -2.01, "0": 0.82}, "formation_energy_with_fermi_level_in_mid_gap_eV": -0.17, "growth_for_these_energies": {"favours_the_defect": "most", "chemical_potentials_from_elements_at_0_K_eV": {"V": -5.22, "Zn": -2.31}, "in_equilibrium_with": ["solid Zn₂V₂O₇ from the Materials Project", "solid V₆O₁₃ from the Materials Project"]}, "opposite_growth": {"chemical_potentials_from_elements_at_0_K_eV": {"V": -5.91, "Zn": -2.58}, "in_equilibrium_with": ["O₂ gas at 1000 K and 1 bar", "solid Zn₂V₂O₇ from the Materials Project"], "adds_to_formation_energy_eV": 0.41}, "unpaired_electrons": {"+3": 0, "+2": 1, "+1": 2, "0": 3}, "capture_of_a_carrier": {"charge_before": 1, "captures": "hole", "zero_phonon_line_eV": 1.97, "relaxation_energy_eV": 0.45, "mean_phonon_energy_meV": 101, "huang_rhys_factor": 4.5, "classical_barrier_to_nonradiative_capture_eV": 1.28, "emission_peak_if_radiative_eV": 1.52, "emission_width_at_300_K_eV": 0.51}}, "ground_state": {"method": "r²SCAN", "program": "our DFT code", "energy_above_hull_meV_per_atom": 4, "magnetic_order": "none"}, "repeats": [{"of": "the study of a defect", "report": ["With r²SCAN, our DFT code recomputed the charge states that are stable or nearly so, on VASP's structures, with its own PAW files and elemental energies. The conditions of growth, the permittivity and HSE06's shift of the band edges weren't recomputed. Our DFT code's orbitals weren't examined, so VASP's runs decide which states count, and which of them move with a band edge. The larger supercell wasn't repeated, so our DFT code's energies are the first one's, with the changes that VASP found in the larger. VASP's values are in brackets. Counting from the valence-band top, it has (+3/+2) at 1.82 eV (1.70 eV); (+2/+1) at 2.03 eV (1.97 eV); (+1/0) at 2.91 eV (2.83 eV). The defect's formation energy in mid-gap is −0.21 eV (−0.16 eV), and its emission peaks at 1.57 eV (1.52 eV). The band is 0.52 eV wide (0.51 eV) at 300 K, but that keeps the phonons' energy from VASP's forces. The light is that of the transition that was picked from VASP's levels, and its relaxation is 0.47 eV (0.45 eV).", "VASP finds no acceptor level, and the states that our DFT code repeated give none.", "The repeat doesn't remove any doubt that the notes give."], "run_times": {"this_calculation": ["Our DFT code, r²SCAN single point, 7 runs (72 atoms, 1 k-point): from 19 s (charged cell) to 46 s (spin-polarised, charged cell) on 4 vCPUs (AMD EPYC), summing to 3.8 min.", "pydefect, finite-size charge corrections, 5 runs: 2 to 3 s each on 4 vCPUs, summing to 11 s.", "Our DFT code, r²SCAN single point with band energies (9 atoms, 240 k-points, bands at 26 k-points): 12 s on 4 vCPUs (AMD EPYC).", "Together these used 17 vCPU-minutes."]}}], "notes_on_the_results": {"notes": ["Aligned by the mean electrostatic potential, HSE06's valence-band top lies 0.71 eV below r²SCAN's, and its conduction-band bottom 0.53 eV above r²SCAN's, whose gap is 2.58 eV with the supercell's settings. Unless it is said below, a deep level stays put while those edges move, so its depth changes by that edge's shift.", "With r²SCAN, VASP also relaxed the states that are stable or nearly so in a larger supercell, of 144 atoms whose images lie 12.6 Å apart, and corrected them likewise. That changed their energies by +0.05 eV at +3, +0.03 eV at +2, +0.03 eV at +1, 0.00 eV at 0 and +0.08 eV at −1. The results include those changes, while the structures, the relaxation that follows a capture and any other state's energy are the first cell's. Counting from the valence-band top, the first cell alone gave (+3/+2) at 1.72 eV; (+2/+1) at 1.97 eV; (+1/0) at 2.86 eV.", "No negative state was found to be stable in the gap (though the crossing (0/−1) lies only 0.12 eV inside the conduction band).", "At a charge of +3, it has 6 O at 1.64 to 2.38 Å, where Zn had 6 O at 1.96 to 2.21 Å, and lies 0.3 Å off the site. At a charge of +2, with one unpaired electron and 67% of the atoms' spin on one V, it has 6 O at 1.86 to 1.97 Å, where Zn had 6 O at 1.96 to 2.21 Å. At a charge of +1, with two unpaired electrons and 58% of the atoms' spin on one V, it has 6 O at 1.90 to 2.02 Å, where Zn had 6 O at 1.96 to 2.21 Å. At a charge of 0, with three unpaired electrons and 48% of the atoms' spin on one V, it has 6 O at 1.95 to 2.04 Å, where Zn had 6 O at 1.96 to 2.21 Å.", "These energies put the crystal 4 meV per atom above its competing phases of other formulas, which is within the functional's error, so it is taken as level with them, which narrows the chemical potentials' range or fixes them.", "At a charge of +1 the defect can capture a hole from the valence-band top, which frees 1.97 eV. The atoms then move, by 0.8 amu^½ Å in mass-weighted distance, and give 0.45 eV to phonons, so the emission peaks at 1.52 eV. Of that relaxation, 0.26 eV is the correction for the cell's size, mostly for the ions' polarisation beyond it. The motion and its forces are only those within the cell. By the forces that set off that motion, the phonons' mean energy is 101 meV, and so the Huang–Rhys factor is 4.5. That makes the band 0.50 eV wide at half its height in the cold, and 0.51 eV at 300 K. The two states' parabolas cross 1.3 eV up, which is the classical barrier to capture without light. Any error in HSE06's gap passes into these energies. Stiff modes rule the phonons' mean energy, so the Huang–Rhys factor is a lower bound. This isn't the light of a transition within V's own d or f shells, which wasn't calculated. In our tests in GaN, this method's emission peaks were 0.15 to 0.9 eV too low.", "These numbers aren't settled, and are only for information. With the Fermi level at the valence-band top, the formation energy came out at 4.76 eV at a charge of −1.", "O₂ is taken as no richer than at 1000 K and 1 bar, and all else is at 0 K. With the Fermi level less than 2.01 eV above the valence-band top its energy is below zero, so it would form until it had pushed the Fermi level back."]}, "run_times": {"this_property": ["Our DFT code, r²SCAN single point (9 atoms, 108 k-points): 6 s on 4 vCPUs (AMD EPYC).", "Our DFT code, HSE06 single point with band energies (9 atoms, 108 k-points, bands at 6 k-points): 59 s on 16 vCPUs (AMD EPYC).", "Our DFT code, r²SCAN single point with band energies (9 atoms, 240 k-points, bands at 4 k-points): 9 s on 4 vCPUs (AMD EPYC).", "Our DFT code, r²SCAN DFPT Γ-point phonons, permittivity and Born charges with their ground state (9 atoms, 144 k-points, further k-points of its own for the field's response): 16 s on 16 vCPUs (AMD EPYC).", "pydefect, finite-size charge corrections, 32 runs: 2 to 4 s each on 4 vCPUs, summing to 71 s.", "Its runs, timed or not, include those on the perfect crystal, and any on an element, but not those behind its hull of competing phases."]}}